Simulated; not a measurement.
{"formula": "MnScInSe3", "space_group": "Cmcm", "property": "magnetocrystalline anisotropy and orbital moments", "method": {"name": "r²SCAN with spin–orbit coupling, in the projected form, by second variation", "program": "dft", "known_error": "On insulators with first-row d³ or high-spin d⁵ ions in our tests, it missed the measured anisotropy by up to 0.35 meV per magnetic atom. On eight of those in the DFT code, second variation missed by up to 0.13 meV, which was half of that crystal's measured value, and gave the wrong sign for one with a tiny anisotropy. r²SCAN has no unique form for spins that can tilt. On 60 random magnets with small cells, in the DFT code but with older PAW data and coarser k-meshes, the spin–orbit part in its multicollinear form, which we trust less, differed from the projected form's by a median of 21%, and had the other sign for 6. In the projected form, second variation came within 10% of self-consistent runs for 56 of the 58 of those that had both."}, "notes": ["In the calculated order, spins are opposed in all of the Mn–Mn pairs at 3.92 Å and in none at 5.52 Å. The real crystal's pattern can be another.", "The anisotropy is for 0 K, and includes the dipolar energy. We haven't tested the orbital moments against measurements.", "The remaining notes are on the crystal's structure and ground state.", "Without a U, the gap in r²SCAN+rVV10 of a compound with moments on an open d shell can be several times too narrow.", "r²SCAN+rVV10 can choose the wrong magnetic order, or give one to a crystal that really has none."], "structure": {"cell": {"a": 3.919, "b": 13.971, "c": 10.567}, "sites": [["Mn", "4c", 0, 0.4426, 0.25], ["Sc", "4a", 0, 0, 0], ["In", "4c", 0, 0.738, 0.25], ["Se", "4c", 0, 0.057, 0.25], ["Se", "8f", 0, 0.3678, 0.0399]], "relaxed_in": "r²SCAN+rVV10", "starting_structure": "a calculated one from the Alexandria database"}, "values": {"anisotropy_constant_MJ_per_m3": 0.15, "anisotropy_energy_meV_per_magnetic_atom": 0.14, "easy_axis": "[−0.16 1 0]", "hard_axis": "c", "direction_is_clear_of_the_known_error": false, "orbital_moments_μB": {"spins along [−0.16 1 0]": {"Mn": 0.023}, "spins along [1 0.01 0]": {"Mn": 0.021}}}, "ground_state": {"method": "r²SCAN+rVV10", "program": "dft", "energy_above_hull_meV_per_atom": 64, "magnetic_order": "antiferromagnetic"}, "notes_on_the_results": {"notes": ["Spin–orbit coupling is added to the collinear state by second variation. In r²SCAN the spin moments within atomic spheres are Mn ±4.04 μB. Without spin–orbit coupling, and on a rough k-mesh, the gap is about 1.3 eV.", "The easiest direction comes out as [−0.16 1 0]. Spins along [1 0.01 0] cost 0.137 meV per magnetic atom more, and along c, the hardest, 0.369. The barrier between the first two is K = 0.152 MJ/m³, to within about 0.001 from the k-points and their smearing. In our tests on insulators semilocal functionals have missed by as much as this K, so which direction is easiest is in some doubt. The order has less symmetry than the crystal, and this is for the domain whose spins are reversed by the shortest step along [1 −1 0] and kept by that along [110].", "In meV per magnetic atom, the energy along [1 0.01 0] less that along [−0.16 1 0] is made of +0.086 from spin–orbit coupling in second variation and +0.051 from the dipolar fields between the atoms (without a sample's shape). Half the change in each element's spin–orbit energy is Mn +0.051, Sc +0.002, In −0.001, Se +0.034. That splits what two elements cause together equally between them, and would add up to the first part if second order were exact.", "Orbital moments are means over a site's atoms, projected on orthogonalised (Löwdin) atomic orbitals, in second variation, and positive where parallel to the atom's spin.", "The dipolar part is summed over the spin density of the run without spin–orbit coupling. It leaves out each atom's field on itself, taking an atom to be all the points that lie nearest to it.", "In its projected form, r²SCAN sees the spin density only along the direction that is being tested, so a tilt of the spins away from that direction has no exchange field.", "The finest k-mesh has 160 points, with a smearing of 0.05 eV. The directions are compared by their free energies at that smearing. The PAW data and the cutoff, of 528 eV, are the defaults of the DFT code."]}, "run_times": {"this_property": ["r²SCAN single point (24 atoms, 20 k-points, spin-polarised): 28 s on 8 vCPUs (Intel Xeon).", "NumPy and SciPy, dipolar sum over the spin density: 16 s on 8 vCPUs (Intel Xeon).", "r²SCAN single point with force-theorem magnetic anisotropy, continued from the converged state, 2 runs (24 atoms, 20 k-points, spin-polarised): 74 s and 3.8 min (160-point k-mesh for the non-self-consistent bands) on 8 vCPUs (Intel Xeon).", "Together these used 46 vCPU-minutes."]}}